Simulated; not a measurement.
{"formula": "LaYCo2Si4", "space_group": "Pm", "property": "Bader charges", "method": {"name": "r²SCAN, with Bader's analysis of the density", "program": "our DFT code", "known_error": "In our tests on over 100 crystals, our DFT code's and VASP's mean charges of an element differed by 0.01 e in the median, and by about 0.3 e at most, in perchlorates, where our DFT code's match a calculation with all the electrons."}, "notes": ["Sites are numbered by element in the order of the structure's list, and are given only where an element's atoms differ by 0.05 e or more.", "A Bader charge is not an oxidation state: in a salt it's usually smaller, and in an alloy it also counts how the atoms share the space.", "Our own script averages the atoms' charges, and gives any maximum of the density on a bond between two like atoms of a non-metal or metalloid to those atoms.", "Electrons between the atoms, as in an electride, count as an atom's unless the density has a maximum there.", "The remaining notes are on the crystal's structure and ground state.", "r²SCAN puts the magnetic metals Cr, Fe and Co too low in energy beside many of their compounds, so one that has been made can seem unstable, most of all where that element is among its competing phases.", "r²SCAN can give a metal moments that are too large, or that the real one lacks, and can choose the wrong order."], "structure": {"cell": {"a": 4.285, "b": 4.023, "c": 8.127, "beta": 103.68}, "sites": [["La", "1a", 0, 0, 0], ["Y", "1b", 0.2112, 0.5, 0.4141], ["Co", "1a", 0.724, 0, 0.5858], ["Co", "1b", 0.4747, 0.5, 0.8171], ["Si", "1a", 0.2811, 0, 0.6947], ["Si", "1a", 0.6511, 0, 0.3022], ["Si", "1b", 0.5626, 0.5, 0.1177], ["Si", "1b", 0.9185, 0.5, 0.704]], "relaxed_in": "r²SCAN", "starting_structure": "a calculated one from the Open Quantum Materials Database"}, "values": {"mean_charges_e": {"La": 1.41, "Y": 1.68, "Co": -0.7, "Si": -0.42}, "charges_of_unlike_sites_e": {"Co1": -0.78, "Co2": -0.63, "Si1": -0.06, "Si2": -0.75, "Si3": -0.81, "Si4": -0.06}, "mean_basin_volumes_Å3": {"La": 20.3, "Y": 15.2, "Co": 14.5, "Si": 17.9}}, "ground_state": {"method": "r²SCAN", "program": "our DFT code", "energy_above_hull_meV_per_atom": 30, "magnetic_order": "ferromagnetic"}, "run_times": {"this_property": ["Our DFT code, r²SCAN single point with Bader charges (8 atoms, 672 k-points, spin-polarised): 62 s on 16 vCPUs (Intel Xeon)."]}}